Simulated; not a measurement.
{"formula": "MnPt3Zn", "space_group": "C2/c", "property": "plasma frequency and Fermi velocity", "method": {"name": "r²SCAN", "program": "The DFT code and BoltzTraP2 26.3.1", "known_error": "In our tests on 28 metals, its plasma frequencies missed the measured ones by 13% in the median and were mostly too high, most of all in the magnets Fe and FeSn, at 1.7 and 2.6 times the measured."}, "notes": ["BoltzTraP2 interpolated the bands from 7802 irreducible k-points. The sums over the Fermi surface are at 300 K, without spin–orbit coupling, averaged over magnetic domains. The plasma frequency is Drude's, unscreened. All electrons are taken to have one mean free path λ, which isn't calculated. Correlations that make electrons heavier are left out.", "These are the figures of the magnetic order that is given, and can change much with that order.", "The remaining notes are on the crystal's structure and ground state.", "r²SCAN can give a metal moments that are too large, or that the real one lacks, and can choose the wrong order."], "caution": "Some of these results are doubtful; see the notes after them.", "values": {"plasma_frequency_eV": 3.36, "rms_fermi_velocity_1e5_m_per_s": 3.63, "resistivity_times_mean_free_path_1e-16_ohm_m2": 18.3, "lowest_plasma_frequency_eV": 2.92, "highest_plasma_frequency_eV": 3.94, "resistivity_times_mean_free_path_along_best_axis_1e-16_ohm_m2": 14.4, "resistivity_times_mean_free_path_along_worst_axis_1e-16_ohm_m2": 21.2}, "structure": {"cell": {"a": 4.629, "b": 14.251, "c": 4.632, "beta": 105.61}, "sites": [["Mn", "4e", 0, 0.1486, 0.25], ["Pt", "4e", 0, 0.5572, 0.25], ["Pt", "4e", 0, 0.7499, 0.25], ["Pt", "4e", 0, 0.9431, 0.25], ["Zn", "4e", 0, 0.3521, 0.25]], "relaxed_in": "r²SCAN", "starting_structure": "a calculated one from the Alexandria database"}, "ground_state": {"method": "r²SCAN", "program": "dft", "energy_above_hull_meV_per_atom": 74, "magnetic_order": "antiferromagnetic"}, "notes_on_the_results": {"notes": ["The plasma frequency is 3.94 eV at 2° from [101], 3.12 at 2° from [10−1] and 2.92 along b, with a root mean square of 3.36. On their own k-mesh, these sums have 0.48 states per eV and atom at the Fermi level.", "The resistivity times λ is 14.4 × 10⁻¹⁶ Ω m² at 3° from [101], 21.0 at 3° from [10−1] and 21.2 along b, with a harmonic mean of 18.3.", "These figures aren't quite converged: between the two densest k-meshes that were used, the lowest, the middle and the highest plasma frequency differ by 0.07, 0.06 and 0.17 eV, and their root mean square by 3%.", "The remaining notes are on the crystal's structure and ground state.", "In its magnetic order, a distortion strains the crystal by up to 0.2%, which is averaged out in the structure that is given."]}, "run_times": {"this_property": ["r²SCAN single point with band energies, 51 runs (20 atoms, 336 k-points, spin-polarised): from 61 s (bands at 160 k-points) to 4.8 min (bands at 300 k-points) on 16 vCPUs, summing to 1.9 h.", "BoltzTraP2, band interpolation and Boltzmann transport, 4 runs (20 atoms, 22 bands): from 4 s (141 irreducible k-points) to 42 s (2,900 irreducible k-points) on 4 vCPUs (Intel Xeon), summing to 62 s.", "BoltzTraP2, band interpolation and Boltzmann transport (20 atoms, 22 bands, 7,802 irreducible k-points): 3.2 min on 32 vCPUs (AMD EPYC).", "Together these used 33 vCPU-hours."]}}